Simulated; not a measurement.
{"property": "XPS core-level shifts at a defect", "host": "4H-SiC", "formula": "SiC", "space_group": "P6_3mc", "defect": "O on a site of C next to an interstitial O", "symbol": "O_C–O_i(+2)", "charge": 2, "series": ["Core-level shifts of O in 4H-SiC", "Core-level shifts of the host's atoms around a guest on a site of C next to an interstitial O in 4H-SiC"], "method": "Every value is calculated by DFT, and not measured, in the plane-wave PAW program VASP 6.6.1. The cell has 160 sites, on a lattice from r²SCAN in our DFT code, with one mean-value k-point, a cutoff of 410 eV and the PAW files C, O and Si_GW. The start is the lowest state of this charge in an earlier search of many sites, shapes and spins, in r²SCAN and HSE06. Its relaxation is in the meta-GGA r²SCAN, as a closed shell. That state's bonds, charges and core levels are used to choose at most three atoms, within 5.5 Å of the defect. On that structure, r²SCAN, the screened hybrid HSE06 and the GGA PBEsol give each one's binding energy as the difference of two total energies (ΔSCF), without and with a whole core hole. Its electron leaves the cell, the valence electrons relax, and the atoms and the other core electrons are held. The hole has no spin, and there is no spin–orbit coupling. Such an energy holds a constant of the PAW file, so only its shift is given, from a reference in the same supercell. Our own code aligns each cell with the perfect one by its far atoms' core levels, and takes out the potential of a charged defect's images, as Kumagai and Oba's point charges (Phys. Rev. B 89, 195205) in the crystal's calculated static permittivity. Bader charges are from critic2, with the smooth valence density summed in the whole density's basins, so they can differ from all-electron ones. The warm-ups start from neutral atoms' density, which in a charged cell draws a harmless warning from VASP's mixer (BRMIX).", "definitions": "A positive shift is to a higher binding energy. It's that between two peaks of one sample, with one Fermi level, in the limit of few defects. A defect that moves the Fermi level also moves all the peaks together, which isn't counted. A charged defect's own potential is counted, with no screening by free carriers or by a nearby defect of the other sign. The initial-state part is from the Kohn–Sham core level in the ground state, and the screening part is the rest, which is negative where the electrons screen the hole better than at the reference. The final state is the one that an SCF with a closed shell reached, and there are no satellites, widths or intensities. Few atoms lie beside a dilute defect, so a shift doesn't show that its peak could be seen. A small v is a vacancy.", "lab_check": "This method missed its lab check, whose mark was a mean miss of 25%. On 36 shifts of a host's atom with one or two known bonds changed, r²SCAN's mean miss was 0.63 eV, or 56% of the measured shifts' mean size (59% in HSE06 and 52% in PBEsol). Of the 34 that were measured at 0.3 eV or more, it gave 33 the right sign and 1 almost no shift, but it gave the smaller shift of Si–H in silicon the wrong sign. All are lines of O, C, Si, Ge or As, so no metal's line was checked, and none was measured at a lone defect in a bulk crystal. They are of the same bond at a surface, at an interface or in a film, where its strain, screening and charge differ. Our shift was too large in 13 of the 14 where our defect was charged (mostly O–H), and too small in 15 of the 22 where it was neutral. On 6 shifts between two forms of a guest, mostly in heavily doped or implanted samples, r²SCAN's mean miss was 2.55 eV (89%), with every sign right. Most of that miss is from two shifts in SiO₂ between forms of opposite charge, which it made about 2.5 times too large.", "known_error": "In our tests in r²SCAN, a cell about twice as large moved 35 shifts at 16 charged defects by a mean 0.02 eV (1.5% of their mean size) and at most 0.08, and 12 shifts at 6 neutral ones by a mean 0.04 eV (6%) and at most 0.15, at a deep defect in silicon. A cutoff of 600 eV with harder PAW files for the light elements moved 20 shifts by a mean 0.01 eV (0.7%). Like atoms' core levels in the perfect cells differ by up to 0.04 eV, and mostly by under 0.01, so a shift of under 0.1 eV means little. Searching 61 defects again, with three times the random moves, found a lower state at 7 of their 183 stable charges (4%).", "notes": ["In our tests on a few gas molecules, the frozen core of this PAW file for Si made Si 2p shifts about 10% larger than all-electron ΔSCF's in PySCF with bonds to F or Cl, and about 20% with bonds to O."], "lines": [{"line": "O 1s", "atom": "O1", "which": "the defect's own O", "neighbours_in_r²SCAN": "3 Si at 1.80 to 1.83 Å and 1 O at 2.24 Å", "Bader_charge_in_r²SCAN_e": -1.67, "against": "the line of O_C(+2) in the same crystal", "shift_eV": {"r²SCAN": -0.17, "HSE06": -0.16, "PBEsol": -0.13}, "agreement_between_methods": "The three methods agree on the sign. They span 0.04 eV, or 26% of their mean size.", "parts_in_r²SCAN_eV": {"initial_state": -0.76, "screening": 0.59}, "alignment_and_images_included_in_r²SCAN_eV": 0.03, "reference_sites_in_r²SCAN": [{"neighbours": "4 Si at 2.00 to 2.02 Å", "Bader_charge_e": -1.66}]}, {"line": "O 1s", "atom": "O2", "which": "the defect's own O", "neighbours_in_r²SCAN": "1 C at 1.46 Å and 1 Si at 1.60 Å", "Bader_charge_in_r²SCAN_e": -1.43, "against": "the line of O_C(+2) in the same crystal", "shift_eV": {"r²SCAN": -0.85, "HSE06": -0.83, "PBEsol": -0.68}, "agreement_between_methods": "The three methods agree on the sign. They span 0.17 eV, or 22% of their mean size.", "parts_in_r²SCAN_eV": {"initial_state": -1.55, "screening": 0.7}, "alignment_and_images_included_in_r²SCAN_eV": 0.03, "reference_sites_in_r²SCAN": [{"neighbours": "4 Si at 2.00 to 2.02 Å", "Bader_charge_e": -1.66}]}, {"line": "Si 2p", "atom": "Si4", "which": "the Si whose bonds the defect changes most, or one of several such, which is on or near a site of its own, 1.6 Å from the nearest part of the defect", "neighbours_in_r²SCAN": "2 O at 1.60 to 1.83 Å and 2 C at 1.80 Å", "Bader_charge_in_r²SCAN_e": 2.91, "against": "the line of Si on the same kind of site in the perfect crystal", "shift_eV": {"r²SCAN": 2.15, "HSE06": 2.17, "PBEsol": 2.0}, "shift_from_the_mean_line_of_all_its_sites_eV": {"r²SCAN": 2.16, "HSE06": 2.19, "PBEsol": 2.02}, "agreement_between_methods": "The three methods agree on the sign. They span 0.17 eV, or 8% of their mean size.", "parts_in_r²SCAN_eV": {"initial_state": 1.85, "screening": 0.3}, "alignment_and_images_included_in_r²SCAN_eV": 0.7, "reference_sites_in_r²SCAN": [{"share": 0.5, "neighbours": "4 C at 1.88 to 1.89 Å", "Bader_charge_e": 2.74, "shift_from_the_mean_eV": -0.02}, {"is_this_atom's": true, "share": 0.5, "neighbours": "4 C at 1.89 to 1.90 Å", "Bader_charge_e": 2.73, "shift_from_the_mean_eV": 0.02}]}], "structure_in_r²SCAN": {"shape": "One O lies 0.55 Å from a 4-fold site of C, with 3 Si at 1.80 to 1.83 Å and 1 O at 2.24 Å. One O lies between the sites, with 1 C at 1.46 Å and 1 Si at 1.60 Å. Those two atoms are 2.24 Å apart. Of the host's other atoms, these have drawn apart: Si–C from 1.89 to 2.67 Å. The site of C that holds O is of kind 1 of 2, which has 4 Si at 1.88 to 1.90 Å in the perfect crystal.", "largest_force_eV_per_Å": 0.03, "triplet_above_the_closed_shell_at_this_structure_and_k_point_eV": 2.51, "nearest_and_most_shifted_atoms": {"columns": "atom, x, y and z (Å from the defect's middle), Bader charge (e), and initial-state shift (eV; C 1s, O 1s and Si 2p) from its own site in the perfect crystal, or for one of the defect's own atoms from its reference", "rows": ["O1 0.007 0.828 0.753 -1.67 -0.76", "O2 -0.007 -0.827 -0.753 -1.43 -1.55", "C3 -0.004 -1.832 -1.810 -1.51 +2.00", "Si4 0.006 0.738 -1.072 +2.91 +1.85", "Si5 1.617 1.330 1.389 +2.81 +1.58", "Si6 -1.609 1.320 1.393 +2.81 +1.59", "Si7 -0.005 -1.779 1.283 +2.64 +1.85", "Si8 1.608 -2.542 -1.215 +2.76 +0.49", "Si9 -1.614 -2.555 -1.215 +2.76 +0.50", "C10 1.572 -2.448 0.683 -2.71 +0.89", "C11 -1.579 -2.462 0.684 -2.72 +0.89", "C12 -1.551 3.023 0.712 -2.74 +0.70", "C13 1.565 3.037 0.711 -2.74 +0.71", "C14 -1.553 1.253 -1.799 -2.75 +0.93", "C15 1.562 1.268 -1.798 -2.76 +0.94", "C16 1.527 1.193 3.219 -2.74 +0.83", "C17 3.008 0.297 0.714 -2.71 +1.02", "C18 -3.005 0.286 0.719 -2.71 +1.05", "C19 -0.001 -1.468 3.129 -2.67 +1.25"]}, "references": {"O_C(+2)": "One O lies on a 4-fold site of C, with 4 Si at 2.00 to 2.02 Å. The site of C that holds O is of kind 1 of 2, which has 4 Si at 1.88 to 1.90 Å in the perfect crystal."}, "primitive_cell_Å": ["3.0779 0.0000 0.0000", "-1.5390 2.6655 0.0000", "0.0000 0.0000 10.0772"], "supercell_matrix": [[0, 4, 0], [2, -1, -1], [-5, -2, 0]], "nearest_image_Å": 12.3}, "run_times": ["r²SCAN relaxation in VASP, with core levels and a triplet's single point, 2 runs (160 to 161 atoms): 637 to 726 s each on 16 vCPUs (Intel Xeon).", "r²SCAN relaxation of the perfect cell in VASP, with core levels and Bader charges (160 atoms): 369 s on 16 vCPUs (AMD EPYC).", "r²SCAN single point in VASP, and its Bader charges in critic2, 3 runs (160 to 161 atoms): 228 to 415 s each on 16 vCPUs (AMD EPYC).", "r²SCAN single points without a core hole and with each, in VASP, from a semilocal warm-up, 4 runs (160 to 161 atoms): 379 to 845 s each on 16 vCPUs (AMD EPYC).", "HSE06 single point without a core hole, in VASP, from a semilocal warm-up, 3 runs (160 to 161 atoms): 651 to 824 s each on 16 vCPUs (AMD EPYC, Intel Xeon).", "HSE06 single point with a core hole, in VASP, from a semilocal warm-up, 8 runs (160 to 161 atoms): 397 to 765 s each on 16 vCPUs (AMD EPYC, Intel Xeon).", "PBEsol single points without a core hole and with each, in VASP, from a semilocal warm-up, 4 runs (160 to 161 atoms): 113 to 282 s each on 16 vCPUs (AMD EPYC).", "PBEsol single point without a core hole, in VASP, from a semilocal warm-up (160 atoms): 72 s on 16 vCPUs (AMD EPYC)."]}